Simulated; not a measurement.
{"formula": "K2CaThS4", "space_group": "P2/m", "property": "effective masses", "method": {"name": "r²SCAN+rVV10 without spin–orbit coupling or phonons, as the bare bands' conductivity masses, averaged over each edge's carriers at 300 K", "program": "The DFT code and BoltzTraP2 26.3.1", "known_error": "We have no test on the bands of thorium, whose masses depend strongly on the functional."}, "notes": ["A carrier's mass is the harmonic mean over directions.", "The distance to the next band is the least at one k-point, among the states within 0.1 eV of the edge.", "In reality an actinide's 5f bands are much changed by spin–orbit coupling and by correlation, which are left out, so the figures for any edge that is made of them are only a rough guide.", "Coordinates of k are in the reciprocal axes of the conventional cell.", "The remaining notes are on the crystal's structure and ground state.", "The gap in r²SCAN+rVV10 is typically 20 to 30% too narrow, by our tests."], "structure": {"cell": {"a": 7.136, "b": 4.186, "c": 7.645, "beta": 108.24}, "sites": [["K", "1a", 0, 0, 0], ["K", "1e", 0.5, 0.5, 0], ["Ca", "1f", 0, 0.5, 0.5], ["Th", "1g", 0.5, 0, 0.5], ["S", "2m", 0.2451, 0, 0.7065], ["S", "2n", 0.2703, 0.5, 0.2907]], "relaxed_in": "r²SCAN+rVV10", "starting_structure": "a calculated one from the Alexandria database"}, "values": {"electron_mass_mₑ": 0.85, "electron_masses_by_direction_mₑ": {"along b": 0.61, "along [101]": 0.64, "at 4° from [10−1]": 3.2}, "electron_density_of_states_mass_mₑ": 1.0, "effective_density_of_conduction_states_at_300_K_per_cm3": 2.6e+19, "conduction_bottom_at": "Γ", "distance_to_the_next_conduction_band_eV": 0.93, "hole_mass_mₑ": 1.8, "hole_masses_by_direction_mₑ": {"at 18° from [101]": 1.1, "along b": 1.9, "at 14° from [10−1]": 5.5}, "hole_density_of_states_mass_mₑ": 2.3, "effective_density_of_valence_states_at_300_K_per_cm3": 8.8e+19, "valence_top_at": "zone-boundary point k = (0.5, 0, −0.5)", "distance_to_the_next_valence_band_eV": 0.0}, "ground_state": {"method": "r²SCAN+rVV10", "program": "dft", "energy_above_hull_meV_per_atom": 10, "magnetic_order": "none"}, "run_times": {"this_property": ["r²SCAN+rVV10 single point with band energies, 5 runs (8 atoms, 48 k-points): from 7 s (bands at 261 k-points) to 9 s (bands at 75 k-points) on 16 vCPUs (Intel Xeon), summing to 38 s.", "BoltzTraP2, band interpolation and Boltzmann transport (8 atoms, 6 bands, 589 irreducible k-points): 5 s on 4 vCPUs (AMD EPYC).", "Together these used 10 vCPU-minutes."]}}